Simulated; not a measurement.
{"formula": "La2RhRuO8", "space_group": "P-1", "property": "altermagnetism and spin splitting", "method": {"name": "r²SCAN", "program": "dft", "known_error": "Its classing of a given order agreed with a second analysis for all 137 antiferromagnets in our tests, so it is as sure as the calculated order and structure."}, "notes": ["These values belong to the calculated collinear order, which may well not be the real one, and another order would have others.", "In the calculated order, spins are opposed in half of the Rh–Ru pairs at 3.02 Å. The real crystal's pattern can be another.", "The remaining notes are on the crystal's structure and ground state.", "The ground state leaves out spin–orbit coupling, which is strong on Rh and Ru, and can change or remove the moments, and with them the order and any gap.", "r²SCAN can choose the wrong magnetic order, or give one to a crystal that really has none."], "caution": "The crystal's structure or ground state is in some doubt; see the notes after the results.", "structure": {"cell": {"a": 5.176, "b": 6.057, "c": 6.039, "alpha": 76.41, "beta": 75.07, "gamma": 69.93}, "sites": [["La", "2i", 0.3846, 0.3479, 0.8037], ["Rh", "1a", 0, 0, 0], ["Ru", "1b", 0, 0, 0.5], ["O", "2i", 0.2081, 0.6704, 0.0316], ["O", "2i", 0.2156, 0.0689, 0.6814], ["O", "2i", 0.2401, 0.6774, 0.5225], ["O", "2i", 0.232, 0.0601, 0.1857]], "relaxed_in": "r²SCAN", "starting_structure": "a calculated one from the Alexandria database"}, "values": {"is_altermagnet": false, "largest_spin_moment_within_a_sphere_μB": 1.49}, "ground_state": {"method": "r²SCAN", "program": "dft", "energy_above_hull_meV_per_atom": 91, "magnetic_order": "antiferromagnetic"}, "notes_on_the_results": {"notes": ["It isn't an altermagnet, since a translation takes one spin's atoms to the other's, which makes the two spins' bands the same at every k-point. None of the orders that were searched is one.", "The remaining notes are on the crystal's structure and ground state.", "In its magnetic order, a distortion shifts atoms by up to 0.02 Å, which is averaged out in the structure that is given.", "Without a U, the gap in r²SCAN of a compound with moments on an open d shell can be several times too narrow."]}}